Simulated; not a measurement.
{"formula": "SrLaAgS3", "space_group": "P2_1/m", "property": "lattice thermal conductivity", "of": {"temperature_K": 300}, "method": {"name": "the phonons' Boltzmann equation with three-phonon, four-phonon and isotope scattering, and wave-like tunnelling between branches, on forces from r²SCAN+rVV10", "program": "The DFT code, phono3py 4.13 and FourPhonon 1.3, with our own scripts for the force constants", "known_error": "In our test of r²SCAN near 300 K on 7 crystals with such strongly damped phonons, it was typically a factor of 1.4 from the measured value, and mostly too low."}, "notes": ["The crystal is taken as perfectly ordered, and any mixing of its elements on one kind of site, as in a solid solution, would usually lower the conductivity, and greatly if their masses differ widely.", "The conductivity is a mean over directions, for the perfect lattice as it is at 0 K, whether or not that survives to this temperature.", "The force constants were fitted to the forces in 118 randomly displaced supercells, with Born charges found by perturbation theory with r²SCAN.", "The strongest bonds set the cubic forces' share, which says little of a loosely held atom.", "The carriers' medians are weighted by the heat that each mode carries, and that of the free path needn't be the product of the other two. These medians follow whichever modes still carry the heat, so more scattering can raise them.", "Branches are counted from the lowest at each wavevector.", "The phonons' mesh has 637 wavevectors, and a listed mode's share of the heat is that of all its equivalent wavevectors together. The modes nearest Γ also stand for the longer waves that the mesh misses, so their shares, and those of the lowest frequencies, depend on the mesh. The four-phonon rates are sampled at random, so the lifetime and share of a mode that is scattered mostly that way can be far off.", "Tunnelling between branches is in the conductivity, and is left out of the shares of the heat and of the medians.", "Wavevectors q are in the reciprocal axes of the conventional cell.", "The remaining notes are on the crystal's structure and ground state.", "r²SCAN+rVV10 puts Cu's and Ag's filled d levels too high, so such a compound's gap is typically 0.6 to 1.1 eV too narrow, and can close."], "caution": "Some of these results are doubtful; see the notes after them.", "values": {"conductivity_W_per_m_K": 1.2, "conductivity_by_axis_W_per_m_K": {"a": 1.1, "b": 1.4, "c": 1.1}, "isotopically_pure_conductivity_W_per_m_K": 1.2, "conductivity_in_100_nm_grains_W_per_m_K": 0.95, "conductivity_by_axis_within_one_100_nm_grain_W_per_m_K": {"a": 0.88, "b": 1.2, "c": 0.8}, "frequency_below_which_heat_is_carried_in_100_nm_grains_cm-1": {"50%": 55, "90%": 141}, "percent_of_heat_by_the_lowest_three_branches_in_100_nm_grains": 52, "lattice_thermal_diffusivity_mm2_per_s": 0.71, "isochoric_heat_capacity_MJ_per_m3_K": 1.65, "heat_carriers": {"median_free_path_nm": 14, "median_speed_km_per_s": 2.1, "median_lifetime_ps": 6.9, "percent_of_heat_capacity_that_carries_half_the_heat": 0.63}, "frequency_below_which_heat_is_carried_cm-1": {"50%": 38, "90%": 122}, "percent_of_heat_by_frequency_cm-1": {"0 to 20": 14, "20 to 40": 39, "40 to 60": 10, "60 to 80": 10, "80 to 100": 7, "100 to 120": 8, "120 to 140": 3, "140 to 160": 1, "160 to 180": 1, "180 to 200": 2, "over 200": 4}, "percent_of_heat_by_branch": {"1": 15, "2": 24, "3": 23, "4": 3, "5": 3, "6": 2, "7 to 36": 30}, "modes_that_carry_the_most_heat": [{"branch": 3, "at": "q = (0, 1/13, 0)", "equivalent_wavevectors": 2, "frequency_cm-1": 29, "speed_km_per_s": 4.4, "lifetime_ps": 22, "percent_of_heat": 4.0}, {"branch": 2, "at": "q = (0, 0, 1/7)", "equivalent_wavevectors": 2, "frequency_cm-1": 13, "speed_km_per_s": 2.6, "lifetime_ps": 69, "percent_of_heat": 3.2}, {"branch": 3, "at": "q = (0, 0, 1/7)", "equivalent_wavevectors": 2, "frequency_cm-1": 22, "speed_km_per_s": 4.3, "lifetime_ps": 24, "percent_of_heat": 3.1}, {"branch": 3, "at": "q = (0, 1/13, 1/7)", "equivalent_wavevectors": 4, "frequency_cm-1": 36, "speed_km_per_s": 4.1, "lifetime_ps": 12, "percent_of_heat": 2.9}, {"branch": 2, "at": "q = (0, 1/13, 0)", "equivalent_wavevectors": 2, "frequency_cm-1": 16, "speed_km_per_s": 2.6, "lifetime_ps": 43, "percent_of_heat": 2.6}, {"branch": 3, "at": "q = (1/7, 0, 0)", "equivalent_wavevectors": 2, "frequency_cm-1": 31, "speed_km_per_s": 4.2, "lifetime_ps": 15, "percent_of_heat": 2.5}, {"branch": 2, "at": "q = (1/7, 1/13, 0)", "equivalent_wavevectors": 4, "frequency_cm-1": 24, "speed_km_per_s": 2.5, "lifetime_ps": 24, "percent_of_heat": 2.3}, {"branch": 1, "at": "q = (0, 0, 1/7)", "equivalent_wavevectors": 2, "frequency_cm-1": 13, "speed_km_per_s": 2.6, "lifetime_ps": 44, "percent_of_heat": 2.0}], "heat_capacity_weighted_anharmonic_linewidth_percent_of_frequency": 4.6, "cubic_forces_at_classical_thermal_displacements_percent_of_harmonic": 19, "four_phonon_percent_of_heat_carrying_phonons_scattering": 15, "tunnelling_percent_of_conductivity": 17}, "structure": {"cell": {"a": 7.306, "b": 4.17, "c": 9.42, "beta": 96.38}, "sites": [["Ag", "2e", 0.0733, 0.25, 0.0972], ["Sr", "2e", 0.3201, 0.25, 0.8259], ["La", "2e", 0.7577, 0.25, 0.6014], ["S", "2e", -0.0375, 0.25, 0.341], ["S", "2e", 0.4981, 0.25, 0.346], ["S", "2e", 0.7297, 0.25, 0.941]], "relaxed_in": "r²SCAN+rVV10", "starting_structure": "a calculated one from the Open Quantum Materials Database"}, "ground_state": {"method": "r²SCAN+rVV10", "program": "dft", "energy_above_hull_meV_per_atom": 36, "magnetic_order": "none"}, "notes_on_the_results": {"notes": ["The conductivity would be 19% higher without four-phonon scattering, and unchanged in the relaxation-time approximation.", "Our own correction for the longest sound waves, which phono3py's mesh samples poorly, gives 13% of the conductivity.", "The grains' walls are taken to scatter every phonon. The conductivity in grains includes 0.20 W/(m K) of tunnelling, which was calculated again with the walls' scattering added to the modes' widths. The values by axis within one grain include tunnelling.", "Tunnelling isn't calculated again for the mean values without four-phonon scattering and with one isotope of each element, but is held at 0.20 W/(m K).", "By the fitted force constants, the lowest optical mode at Γ is 55 cm⁻¹, with 64% of its kinetic energy on Ag, 19% on La and 12% on S; and the lowest mode of the waves that double the cell, at q = (1/2, 0, 1/2), is 39 cm⁻¹, with 65% of its kinetic energy on Ag and 21% on La. Under 40 cm⁻¹ the fit can be off by tens of cm⁻¹, and can hide a weak instability. A mode can be low because its atoms are heavy, so these shares needn't show which atom is held most loosely.", "At 300 K its phonons are strongly damped. Heat then also shifts their frequencies, which is left out, and can change the value by a third or more.", "A separate calculation of its harmonic spectrum, by frozen waves, found no imaginary mode at its own wavevectors.", "The remaining notes are on the crystal's structure and ground state.", "The crystal's relaxation moved far from the starting structure."]}, "run_times": {"this_property": ["Drawing of randomly displaced supercells: 2 s on 4 vCPUs (AMD EPYC).", "r²SCAN+rVV10 single point, 122 runs: from 5 s (36 atoms, 2×2×2 k-mesh) to 70 s (60 atoms, 2×2×2 k-mesh) on 16 vCPUs, summing to 42 min.", "r²SCAN DFPT permittivity and Born charges with their ground state (12 atoms, 60 k-points, further k-points of its own for the field's response): 67 s on 16 vCPUs (Intel Xeon).", "phono3py and FourPhonon, phonon Boltzmann transport with three-phonon scattering and randomly sampled four-phonon processes, after a fit of force constants to given forces (12 atoms, 637 three-phonon q-points): 4.1 min on 16 vCPUs (AMD EPYC).", "Together these used 13 vCPU-hours."]}}